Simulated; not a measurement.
{"series": "Core levels after a step on β-Si₃N₄(0001) with 6.0 NH₂ and 6.0 NH per nm²: first a precursor of Hf binds at N–H and loses NMe₂ as HNMe₂; and in this step NH₃ replaces the grafted group's NMe₂ with NH₂, releasing HNMe₂", "what_changes": "the rest of the precursor", "about": "These values are gathered from the members' own records, and the series may have further members that aren't given here. A pair of members is compared in the methods that have both. The methods disagree on it if two put it in opposite orders, each by more than any stated margin, and it's otherwise too close to tell if one is within that margin. Signs are counted likewise. A percentage is null where the mean size is within the margin. Agreement between methods doesn't show that they're right.", "quantities": [{"quantity": "Hf 4f7/2 binding energy from the clean face's vacuum level, in eV", "methods_and_checks": ["Plane-wave PAW DFT in VASP 6.6.1, as the difference of total energies with and without a core hole, corrected on a surface for the hole's periodic images. Each functional takes the same structure, which r²SCAN+rVV10 in our DFT code relaxed, mostly from a learned potential's proposal. Each element's binding energies are tied to one measured line, so the functionals' agreement on their size shows little, and it's their changes between members that test them. The runs have a frozen core, and on our test molecules r²SCAN's 2p shifts of Al, Si, P and S were on average 6 to 7% larger than all-electron PySCF's, by up to 0.6 eV, and some metals' were off by as large a share or more. A small shift whose initial- and final-state parts nearly cancel can be off by a larger one. A member with unlike atoms of an element gives the sort that its note names. Unless the quantity names an element, that atom can be of another element from one member to the next, as the one that binds comes first. Outside metals each face has its own zero, its vacuum level, so a change of binding energy between faces includes that of their potentials, and spectra wouldn't show it as it stands. Members can differ in their site and coverage, and their own records have the known errors."], "members": [{"member": "Hf(NMe₂)₄", "note": "4f7/2 of Hf in C4H14HfN3, bonded to 3 N, and to 2 N of the surface; its sort is unchecked against measurements", "r²SCAN": 19.08, "HSE06": 19.05, "PBEsol": 18.76}, {"member": "HfCp(NMe₂)₃", "note": "4f7/2 of Hf in C7H13HfN2, bonded to 2 N and 5 C, and to N of the surface; its sort is unchecked against measurements", "r²SCAN": 19.54, "HSE06": 19.47, "PBEsol": 19.25}], "agreement": {"margin": 0.1, "all methods": {"on_each_member's_sign": {"agree": 2, "disagree": 0}, "on_each_pair's_order": {"agree": 1, "disagree": 0}}, "HSE06 against r²SCAN": {"on_each_member's_sign": {"agree": 2, "disagree": 0}, "on_each_pair's_order": {"agree": 1, "disagree": 0}, "mean_difference": -0.05, "mean_absolute_difference_as_percent_of_the_mean_size": 0.3, "mean_absolute_difference_in_changes_between_members_as_percent_of_their_mean_size": 8.7}, "PBEsol against r²SCAN": {"on_each_member's_sign": {"agree": 2, "disagree": 0}, "on_each_pair's_order": {"agree": 1, "disagree": 0}, "mean_difference": -0.305, "mean_absolute_difference_as_percent_of_the_mean_size": 1.6, "mean_absolute_difference_in_changes_between_members_as_percent_of_their_mean_size": 6.5}}}, {"quantity": "N 1s binding energy from the clean face's vacuum level, in eV", "methods_and_checks": ["Plane-wave PAW DFT in VASP 6.6.1, as the difference of total energies with and without a core hole, corrected on a surface for the hole's periodic images. Each functional takes the same structure, which r²SCAN+rVV10 in our DFT code relaxed, mostly from a learned potential's proposal. Each element's binding energies are tied to one measured line, so the functionals' agreement on their size shows little, and it's their changes between members that test them. The runs have a frozen core, and on our test molecules r²SCAN's 2p shifts of Al, Si, P and S were on average 6 to 7% larger than all-electron PySCF's, by up to 0.6 eV, and some metals' were off by as large a share or more. A small shift whose initial- and final-state parts nearly cancel can be off by a larger one. A member with unlike atoms of an element gives the sort that its note names. Unless the quantity names an element, that atom can be of another element from one member to the next, as the one that binds comes first. Outside metals each face has its own zero, its vacuum level, so a change of binding energy between faces includes that of their potentials, and spectra wouldn't show it as it stands. Members can differ in their site and coverage, and their own records have the known errors."], "members": [{"member": "Hf(NMe₂)₄", "note": "1s of N in C4H14HfN3, bonded to 2 H and Hf; its sort is unchecked against measurements", "r²SCAN": 401.17, "HSE06": 401.18, "PBEsol": 401.24}, {"member": "HfCp(NMe₂)₃", "note": "1s of N in C7H13HfN2, bonded to 2 H and Hf; its sort is unchecked against measurements", "r²SCAN": 401.38, "HSE06": 401.39, "PBEsol": 401.44}], "agreement": {"margin": 0.1, "all methods": {"on_each_member's_sign": {"agree": 2, "disagree": 0}, "on_each_pair's_order": {"agree": 1, "disagree": 0}}, "HSE06 against r²SCAN": {"on_each_member's_sign": {"agree": 2, "disagree": 0}, "on_each_pair's_order": {"agree": 1, "disagree": 0}, "mean_difference": 0.01, "mean_absolute_difference_as_percent_of_the_mean_size": 0.0, "mean_absolute_difference_in_changes_between_members_as_percent_of_their_mean_size": 0.0}, "PBEsol against r²SCAN": {"on_each_member's_sign": {"agree": 2, "disagree": 0}, "on_each_pair's_order": {"agree": 1, "disagree": 0}, "mean_difference": 0.065, "mean_absolute_difference_as_percent_of_the_mean_size": 0.0, "mean_absolute_difference_in_changes_between_members_as_percent_of_their_mean_size": 4.8}}}, {"quantity": "C 1s binding energy from the clean face's vacuum level, in eV", "methods_and_checks": ["Plane-wave PAW DFT in VASP 6.6.1, as the difference of total energies with and without a core hole, corrected on a surface for the hole's periodic images. Each functional takes the same structure, which r²SCAN+rVV10 in our DFT code relaxed, mostly from a learned potential's proposal. Each element's binding energies are tied to one measured line, so the functionals' agreement on their size shows little, and it's their changes between members that test them. The runs have a frozen core, and on our test molecules r²SCAN's 2p shifts of Al, Si, P and S were on average 6 to 7% larger than all-electron PySCF's, by up to 0.6 eV, and some metals' were off by as large a share or more. A small shift whose initial- and final-state parts nearly cancel can be off by a larger one. A member with unlike atoms of an element gives the sort that its note names. Unless the quantity names an element, that atom can be of another element from one member to the next, as the one that binds comes first. Outside metals each face has its own zero, its vacuum level, so a change of binding energy between faces includes that of their potentials, and spectra wouldn't show it as it stands. Members can differ in their site and coverage, and their own records have the known errors."], "members": [{"member": "Hf(NMe₂)₄", "note": "1s of C in C4H14HfN3, bonded to 3 H and N; its sort is unchecked against measurements", "r²SCAN": 289.19, "HSE06": 289.19, "PBEsol": 289.2}, {"member": "HfCp(NMe₂)₃", "note": "1s of C in C7H13HfN2, bonded to H, 2 C and Hf; its sort is unchecked against measurements", "r²SCAN": 288.97, "HSE06": 289.07, "PBEsol": 289.01}], "agreement": {"margin": 0.1, "all methods": {"on_each_member's_sign": {"agree": 2, "disagree": 0}, "on_each_pair's_order": {"agree": 1, "disagree": 0}}, "HSE06 against r²SCAN": {"on_each_member's_sign": {"agree": 2, "disagree": 0}, "on_each_pair's_order": {"agree": 1, "disagree": 0}, "mean_difference": 0.05, "mean_absolute_difference_as_percent_of_the_mean_size": 0.0, "mean_absolute_difference_in_changes_between_members_as_percent_of_their_mean_size": 45.5}, "PBEsol against r²SCAN": {"on_each_member's_sign": {"agree": 2, "disagree": 0}, "on_each_pair's_order": {"agree": 1, "disagree": 0}, "mean_difference": 0.025, "mean_absolute_difference_as_percent_of_the_mean_size": 0.0, "mean_absolute_difference_in_changes_between_members_as_percent_of_their_mean_size": 13.6}}}, {"quantity": "shift from the substrate's own line, of a surface atom that the species has changed, in eV", "methods_and_checks": ["Plane-wave PAW DFT in VASP 6.6.1, as the difference of total energies with and without a core hole, corrected on a surface for the hole's periodic images. Each functional takes the same structure, which r²SCAN+rVV10 in our DFT code relaxed, mostly from a learned potential's proposal. Each element's binding energies are tied to one measured line, so the functionals' agreement on their size shows little, and it's their changes between members that test them. The runs have a frozen core, and on our test molecules r²SCAN's 2p shifts of Al, Si, P and S were on average 6 to 7% larger than all-electron PySCF's, by up to 0.6 eV, and some metals' were off by as large a share or more. A small shift whose initial- and final-state parts nearly cancel can be off by a larger one. A member with unlike atoms of an element gives the sort that its note names. Unless the quantity names an element, that atom can be of another element from one member to the next, as the one that binds comes first. Outside metals each face has its own zero, its vacuum level, so a change of binding energy between faces includes that of their potentials, and spectra wouldn't show it as it stands. Members can differ in their site and coverage, and their own records have the known errors."], "members": [{"member": "Hf(NMe₂)₄", "note": "1s of surface N bonded to H and Si, and to Hf of the species; its sort is unchecked against measurements", "r²SCAN": -0.17, "HSE06": -0.15, "PBEsol": -0.16}, {"member": "HfCp(NMe₂)₃", "note": "1s of surface N bonded to H and Si, and to Hf of the species; its sort is unchecked against measurements", "r²SCAN": -0.07, "HSE06": -0.06, "PBEsol": -0.08}], "agreement": {"margin": 0.1, "all methods": {"on_each_member's_sign": {"agree": 1, "disagree": 0, "too_close_to_tell": 1}, "on_each_pair's_order": {"agree": 0, "disagree": 0, "too_close_to_tell": 1}}, "HSE06 against r²SCAN": {"on_each_member's_sign": {"agree": 1, "disagree": 0, "too_close_to_tell": 1}, "on_each_pair's_order": {"agree": 0, "disagree": 0, "too_close_to_tell": 1}, "mean_difference": 0.015, "mean_absolute_difference_as_percent_of_the_mean_size": 12.5, "mean_absolute_difference_in_changes_between_members_as_percent_of_their_mean_size": null}, "PBEsol against r²SCAN": {"on_each_member's_sign": {"agree": 1, "disagree": 0, "too_close_to_tell": 1}, "on_each_pair's_order": {"agree": 0, "disagree": 0, "too_close_to_tell": 1}, "mean_difference": 0.0, "mean_absolute_difference_as_percent_of_the_mean_size": 8.3, "mean_absolute_difference_in_changes_between_members_as_percent_of_their_mean_size": null}}}]}